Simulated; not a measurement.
{"formula": "TlSr2TaO6", "space_group": "P2_1/c", "property": "Bader charges", "method": {"name": "r²SCAN, with Bader's analysis of the density", "program": "our DFT code", "known_error": "In our tests on over 100 crystals, our DFT code's and VASP's mean charges of an element differed by 0.01 e in the median, and by about 0.3 e at most, in perchlorates, where our DFT code's match a calculation with all the electrons."}, "notes": ["A Bader charge is not an oxidation state: in a salt it's usually smaller, and in an alloy it also counts how the atoms share the space.", "Our own script averages the atoms' charges, and gives any maximum of the density on a bond between two like atoms of a non-metal or metalloid to those atoms.", "The values leave out spin–orbit coupling.", "The remaining notes are on the crystal's structure and ground state.", "The gap in r²SCAN is typically 20 to 30% too narrow, by our tests."], "values": {"mean_charges_e": {"Tl": 1.64, "Sr": 1.63, "Ta": 2.98, "O": -1.31}, "mean_basin_volumes_Å3": {"Tl": 15.0, "Sr": 16.3, "Ta": 8.9, "O": 13.9}}, "structure": {"cell": {"a": 5.786, "b": 5.888, "c": 10.042, "beta": 125.12}, "sites": [["Tl", "2a", 0, 0, 0], ["Sr", "4e", 0.2583, 0.0415, 0.749], ["Ta", "2d", 0.5, 0, 0.5], ["O", "4e", 0.1818, 0.0274, 0.2662], ["O", "4e", 0.2653, 0.693, 0.0413], ["O", "4e", 0.358, 0.2255, 0.0479]], "relaxed_in": "r²SCAN", "starting_structure": "a calculated one from the Alexandria database"}, "ground_state": {"method": "r²SCAN", "program": "our DFT code", "energy_above_hull_meV_per_atom": 0, "magnetic_order": "none"}, "run_times": {"this_property": ["Our DFT code, r²SCAN single point with Bader charges (20 atoms, 150 k-points): 11 s on 16 vCPUs (AMD EPYC)."]}}